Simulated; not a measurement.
{"formula": "ScNi2Al", "space_group": "Fm-3m", "property": "Raman spectrum", "method": {"name": "harmonic modes at Γ, from force constants by perturbation theory in r²SCAN", "program": "The DFT code, with our own scripts for the modes and their symmetries", "known_error": "In our tests on 8 metals, half of 23 measured Raman lines were met within 2.1%, but three were 13 to 15% off."}, "notes": ["The lines' areas aren't calculated.", "The k-points can move a metal's low modes far: in our tests a denser mesh raised one by half in one metal, and made a large imaginary one real in another."], "caution": "Some of these results are doubtful; see the notes after them.", "structure": {"cell": {"a": 6.007}, "sites": [["Sc", "4a", 0, 0, 0], ["Ni", "8c", 0.25, 0.25, 0.25], ["Al", "4b", 0.5, 0.5, 0.5]], "relaxed_in": "r²SCAN", "starting_structure": "a calculated one from the Materials Project"}, "values": {"lines_allowed_by_symmetry": 1, "strongest_line_cm-1": 140, "strongest_line_percent_of_area": null, "strongest_line_efficiency_1e-9_per_cm_per_sr": null, "total_efficiency_1e-9_per_cm_per_sr": null, "lines": [{"frequency_cm-1": 140, "symmetry": "T2g", "kinetic_energy_and_motion": "Ni 100%"}], "optical_modes_by_where_symmetry_allows_them": {"Raman": "T2g", "infrared": "2T1u"}}, "ground_state": {"method": "r²SCAN", "program": "dft", "energy_above_hull_meV_per_atom": 0, "magnetic_order": "none"}, "notes_on_the_results": {"notes": ["In r²SCAN the crystal has no gap, so any laser would be in resonance.", "A separate calculation of its harmonic spectrum, by frozen waves, found no imaginary mode at its own wavevectors."]}, "run_times": {"this_property": ["r²SCAN DFPT Γ-point phonons with their ground state (4 atoms, 16×16×16 k-mesh): 2.5 min on 16 vCPUs (Intel Xeon)."]}}